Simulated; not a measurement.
{"formula": "Ba2SrF6", "space_group": "Immm", "property": "phonon spectrum", "method": {"name": "harmonic phonons by finite displacements in r²SCAN", "program": "The DFT code for the forces and phonopy 4.13 for the interpolation, with our own scripts for the force constants and sums", "known_error": "In our tests of r²SCAN on insulators without moments, the highest optical frequency at Γ, without any longitudinal shift, was typically 1.3% from the measured one (91 crystals) and the entropy at 298 K 1.2% (62), with nine in ten within about 6 and 4%, but one soft polar mode was 30% too low."}, "notes": ["The force constants are from frozen waves at 12 distinct wavevectors, on a superlattice that is at least 14 Å across.", "The LO–TO splitting is from Born charges and ε∞ found by perturbation theory with r²SCAN.", "The optical frequencies at Γ are without the shift of the longitudinal modes.", "The sums over the modes are given whether or not the crystal survives to each temperature, and leave out anharmonicity and thermal expansion.", "An instability between the calculated wavevectors could be missed, as could a weak one to a uniform strain.", "The Debye temperature is that of a Debye spectrum with the same mean frequency, and can lie far from the usual one, which rests on the sound waves.", "The dispersion's lines are in the reciprocal axes of the conventional cell, and run from Γ up to the wave that doubles the primitive cell. At ζ = 0 the longitudinal modes have their shift for that direction.", "Wavevectors q are in the reciprocal axes of the conventional cell.", "The remaining notes are on the crystal's structure and ground state.", "The gap of a halide in r²SCAN is typically 25 to 35% too narrow, by our tests."], "structure": {"cell": {"a": 4.285, "b": 6.078, "c": 12.823}, "sites": [["Ba", "4i", 0, 0, 0.3352], ["Sr", "2a", 0, 0, 0], ["F", "4h", 0, 0.2662, 0.5], ["F", "8l", 0, 0.2416, 0.1601]], "relaxed_in": "r²SCAN", "starting_structure": "a calculated one from the Alexandria database"}, "values": {"has_imaginary_modes": false, "highest_frequency_cm-1": 357, "optical_frequencies_at_gamma_cm-1": [84, 99, 125, 130, 148, 150, 169, 175, 183, 187, 191, 194, 199, 201, 216, 234, 241, 249, 257, 258, 260, 269, 311, 316], "highest_longitudinal_frequency_at_gamma_cm-1": 357, "frequencies_at_zone_boundary_cm-1": {"q = (0, 0, 1)": [56, 57, 62, 70, 97, 103, 105, 123, 151, 174, 175, 182, 190, 192, 194, 219, 229, 239, 241, 243, 244, 249, 258, 265, 325, 333, 342], "q = (0, 1/2, 1/2)": [60, 67, 70, 73, 79, 83, 119, 135, 162, 184, 185, 191, 194, 207, 216, 221, 224, 234, 238, 239, 247, 250, 255, 261, 296, 333, 336], "q = (1/2, 1/2, 0)": [72, 72, 88, 103, 114, 140, 141, 142, 158, 172, 173, 179, 187, 202, 207, 210, 216, 229, 230, 239, 240, 253, 264, 267, 297, 309, 314], "q = (1/2, 0, 1/2)": [79, 91, 93, 95, 106, 118, 137, 147, 152, 172, 174, 177, 181, 185, 192, 201, 202, 215, 229, 242, 251, 252, 257, 267, 319, 322, 331]}, "dispersion_cm-1": {"(ζ, 0, 0)": {"ζ = 0": [0, 0, 0, 84, 99, 125, 130, 148, 150, 169, 175, 183, 191, 194, 199, 201, 216, 234, 235, 249, 257, 258, 260, 269, 311, 316, 353], "ζ = 1/2": [74, 93, 94, 95, 105, 118, 136, 153, 161, 165, 168, 175, 178, 186, 191, 195, 214, 220, 223, 244, 250, 253, 255, 267, 315, 325, 332], "ζ = 1": [56, 57, 62, 70, 97, 103, 105, 123, 151, 174, 175, 182, 190, 192, 194, 219, 229, 239, 241, 243, 244, 249, 258, 265, 325, 333, 342]}, "(0, ζ, 0)": {"ζ = 0": [0, 0, 0, 84, 99, 125, 130, 148, 150, 169, 175, 183, 187, 191, 199, 199, 216, 234, 241, 249, 257, 258, 260, 269, 311, 316, 356], "ζ = 1/2": [59, 64, 67, 76, 77, 83, 118, 151, 151, 182, 188, 190, 191, 213, 214, 217, 227, 231, 241, 241, 243, 250, 256, 260, 308, 313, 346], "ζ = 1": [56, 57, 62, 70, 97, 103, 105, 123, 151, 174, 175, 182, 190, 192, 194, 219, 229, 239, 241, 243, 244, 249, 258, 265, 325, 333, 342]}, "(0, 0, ζ)": {"ζ = 0": [0, 0, 0, 84, 99, 125, 130, 148, 152, 169, 175, 183, 187, 191, 194, 201, 216, 234, 241, 249, 257, 258, 260, 269, 311, 316, 357], "ζ = 1/2": [31, 32, 59, 75, 101, 102, 115, 145, 154, 168, 178, 182, 187, 189, 195, 213, 225, 225, 246, 246, 252, 253, 259, 267, 314, 326, 351], "ζ = 1": [56, 57, 62, 70, 97, 103, 105, 123, 151, 174, 175, 182, 190, 192, 194, 219, 229, 239, 241, 243, 244, 249, 258, 265, 325, 333, 342]}}, "density_of_states": {"bin_width_cm-1": 20, "percent_of_modes": [0, 1, 2, 6, 8, 5, 3, 8, 8, 12, 10, 7, 14, 5, 0, 6, 4, 1]}, "mean_frequency_cm-1": 192, "mean_frequency_by_element_cm-1": {"Ba": 112, "Sr": 137, "F": 227}, "debye_temperature_of_the_mean_frequency_K": 367, "widest_gap_cm-1": 25, "branch_groups": [{"branches": 24, "range_cm-1": [0, 271], "kinetic_energy_percent": {"F": 63, "Ba": 24, "Sr": 12}}, {"branches": 3, "range_cm-1": [296, 357], "kinetic_energy_percent": {"F": 93}}], "zero_point_energy_meV_per_atom": 35.6, "vibrational_free_energy_meV_per_atom": {"50 K": 35, "100 K": 32, "200 K": 16, "298 K": -11, "600 K": -135, "1000 K": -358}, "vibrational_entropy_J_per_K_mol_atoms": {"50 K": 2.6, "100 K": 9.2, "200 K": 21.5, "298 K": 30.4, "600 K": 47.1, "1000 K": 59.7}, "isochoric_heat_capacity_J_per_K_mol_atoms": {"50 K": 5.5, "100 K": 14.0, "200 K": 21.0, "298 K": 23.0, "600 K": 24.4, "1000 K": 24.8}, "isochoric_specific_heat_at_298_K_J_per_g_K": 0.435, "mean_on_site_force_constant_N_per_m": {"Ba": 123, "Sr": 112, "F": 61}, "rms_displacement_along_one_axis_at_298_K_Å": {"Ba": 0.088, "Sr": 0.089, "F": 0.11}, "rms_displacement_along_one_axis_at_0_K_Å": {"Ba": 0.037, "Sr": 0.041, "F": 0.066}, "rms_displacement_by_axis_at_298_K_Å": {"Ba": {"a": 0.088, "b": 0.088, "c": 0.089}, "Sr": {"a": 0.092, "b": 0.088, "c": 0.086}, "F": {"a": 0.111, "b": 0.11, "c": 0.11}}}, "ground_state": {"method": "r²SCAN", "program": "dft", "energy_above_hull_meV_per_atom": 12, "magnetic_order": "none"}, "notes_on_the_results": {"notes": ["The zone's boundary is listed only where a wave doubles the cell. The softest mode there has 46% of its kinetic energy on Ba, 35% on Sr and 18% on F, and moves the atoms mostly along a. Sr moves furthest."]}, "run_times": {"this_property": ["r²SCAN single point, 44 runs: from 10 s (9 atoms, 96 k-points) to 32 s (18 atoms, 48 k-points) on 4 vCPUs (AMD EPYC), summing to 17 min.", "r²SCAN single point, 49 runs (36 atoms, 24 k-points): 12 to 22 s each on 16 vCPUs (AMD EPYC), summing to 13 min.", "r²SCAN DFPT permittivity and Born charges with their ground state (9 atoms, 72 k-points, further k-points of its own for the field's response): 10 s on 16 vCPUs (AMD EPYC).", "phonopy, phonon spectrum and thermal properties from given force constants (9 atoms): 4 s on 4 vCPUs (AMD EPYC).", "phonopy, phonon density of states from given force constants (9 atoms): 3 s on 4 vCPUs (AMD EPYC).", "phonopy, phonon dispersion from given force constants (9 atoms): 2 s on 4 vCPUs (AMD EPYC).", "Together these used 4.6 vCPU-hours."]}}